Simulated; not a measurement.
{"material": "amorphous Ba₀.₆Al₀.₄O₁.₂ on Si", "family": "amorphous insulators on silicon, germanium and other cubic channels", "design": {"channel": "Si", "host": "Ba", "guest": "Al", "share": 0.4, "nitrogen": 0}, "what": "one cell of amorphous Ba₀.₆Al₀.₄O₁.₂", "formula": "Al18Ba27O54", "method": "Quenched from the melt with the learned potential PET-MAD, which also gave the vibrations, and relaxed with its cell in r²SCAN (our DFT code). The gap with vibrations is from one snapshot, so its difference from the gap at rest is noisy. A gap is at Γ. It passes over one filled level for every 20 anions, and up to as many empty ones that are spread over fewer than ten atoms. Our DFT code is version 0.2.0, and VASP is version 6.6.1, in our patched build r10. PET-MAD gives forces in two ways, as the gradient of its energy and by a quicker direct prediction, which needn't agree with it. This cell was quenched with the gradient, and the glasses in the method's own check against measurements with the direct forces. The optical permittivity is from r²SCAN in VASP.", "check_against_measurements": {"summary": "This method failed its check, against internal photoemission from one group on 12 channels and photoemission from seven groups on silicon. Between channels, a change in the insulator's conduction edge over the channel's valence edge was 0.68 eV off (root mean square), where 0.5 was allowed and predicting no change gives 0.70. A change of insulator was 0.69 eV off for electrons, against 0.64, and 0.87 for holes, against 0.92. Without silica, both were about twice as far off as predicting no change. Against internal photoemission, the conduction edges of insulators other than silica lay 0.5 eV too low on silicon, on average, and 0.5 eV too high on germanium. Barriers for holes were 0.7 eV too high on average, and Al₂O₃'s and HfO₂'s on silicon 0.9 to 2.3 eV too high. Nine of the alloy channels weren't compared, SiGe among them. The channel's gap, which the barrier for electrons subtracts, is unchecked, as are the density, the permittivity and the bonds.", "properties": {}}, "caveats": ["By our own rule, a cell is partly crystallised if its cations' strongest Bragg peak is over half a perfect crystal's. Glassy ones have 0.15 to 0.4 of it, and some lie between.", "The hybrid's gaps of these glasses can miss those of real films by about 2 eV either way. Silica's is 9.9 eV against a measured 8.9 (Afanas'ev and Stesmans, 2000)."], "quench_ps": 13.8, "partly_crystallised": false, "density_g_cm3": 4.672, "optical_permittivity_zz": 3.183, "gap_ev": {"r2scan": 3.762, "hse06": 4.681, "dielectric_dependent_pbe0": 5.965, "dielectric_dependent_pbe0_with_vibrations": 5.929}, "cations": {"Al": {"anions_around": 4.0, "median_bond_angstrom": 1.764}, "Ba": {"anions_around": 5.741, "median_bond_angstrom": 2.734}}, "largest_force_left_ev_angstrom": 0.042, "structure_from_learned_potential": {"lattice_angstrom": [[12.152, 0.0, 0.0], [0.0, 12.152, 0.0], [0.0, 0.0, 12.152]], "sites_fractional": [["O", 0.5622, 0.1917, 0.0007], ["Ba", 0.1432, 0.7993, 0.8123], ["O", 0.2023, 0.6396, 0.2471], ["O", 0.6893, 0.3763, 0.5677], ["Ba", 0.3175, 0.7961, 0.0501], ["Ba", 0.8586, 0.8512, 0.2771], ["O", 0.4256, 0.9781, 0.5537], ["Ba", 0.5333, 0.1179, 0.1923], ["O", 0.6388, 0.8349, 0.3811], ["O", 0.7424, 0.228, 0.3952], ["Al", 0.8278, 0.181, 0.2857], ["O", 0.1284, 0.4982, 0.7261], ["Ba", 0.3214, 0.3014, 0.3832], ["O", 0.9014, 0.4363, 0.7292], ["O", 0.0568, 0.9905, 0.0404], ["Al", 0.8142, 0.3636, 0.0697], ["Al", 0.0369, 0.853, 0.0785], ["Al", 0.0194, 0.0902, 0.4385], ["O", 0.2641, 0.4274, 0.2141], ["Al", 0.326, 0.5584, 0.2546], ["O", 0.9606, 0.667, 0.7656], ["O", 0.9013, 0.4662, 0.3577], ["Ba", 0.5036, 0.5488, 0.9847], ["Al", 0.2876, 0.3183, 0.1128], ["O", 0.0968, 0.7423, 0.0063], ["O", 0.5295, 0.3213, 0.4061], ["Ba", 0.8296, 0.0365, 0.0131], ["O", 0.7608, 0.8051, 0.5845], ["O", 0.0804, 0.9766, 0.7094], ["Ba", 0.7486, 0.5977, 0.6894], ["Ba", 0.7433, 0.0111, 0.4778], ["O", 0.6086, 0.9597, 0.6979], ["Al", 0.2634, 0.5681, 0.7512], ["O", 0.3404, 0.2081, 0.1915], ["O", 0.5745, 0.6765, 0.5624], ["O", 0.8414, 0.9794, 0.6923], ["Ba", 0.0346, 0.3636, 0.2311], ["O", 0.7854, 0.2743, 0.9576], ["O", 0.9764, 0.1341, 0.5735], ["Ba", 0.2381, 0.0886, 0.6131], ["Ba", 0.4488, 0.7933, 0.7039], ["Al", 0.9062, 0.5939, 0.4205], ["Al", 0.6406, 0.7924, 0.9355], ["O", 0.9449, 0.1467, 0.8147], ["O", 0.1926, 0.2641, 0.7516], ["O", 0.4993, 0.7752, 0.9061], ["Ba", 0.4924, 0.4886, 0.5477], ["O", 0.269, 0.6813, 0.6641], ["Al", 0.9612, 0.0609, 0.7007], ["Ba", 0.1596, 0.0921, 0.902], ["O", 0.412, 0.9321, 0.2], ["O", 0.7748, 0.057, 0.2373], ["O", 0.2893, 0.933, 0.8947], ["Ba", 0.1701, 0.5378, 0.0351], ["O", 0.1544, 0.2833, 0.0608], ["O", 0.6755, 0.6807, 0.0205], ["O", 0.9626, 0.185, 0.3423], ["Ba", 0.6962, 0.443, 0.3004], ["Al", 0.9911, 0.5459, 0.6982], ["O", 0.2871, 0.608, 0.8844], ["O", 0.8945, 0.8333, 0.079], ["O", 0.7683, 0.6417, 0.4228], ["Al", 0.1996, 0.3766, 0.6659], ["O", 0.0918, 0.8496, 0.213], ["O", 0.9273, 0.4505, 0.0508], ["Ba", 0.1885, 0.5862, 0.4896], ["O", 0.9957, 0.6916, 0.3618], ["Al", 0.7343, 0.8849, 0.7065], ["Ba", 0.8772, 0.6565, 0.9709], ["O", 0.1908, 0.7929, 0.4251], ["Ba", 0.9272, 0.3378, 0.5246], ["O", 0.3657, 0.5322, 0.391], ["O", 0.6066, 0.1527, 0.5689], ["Ba", 0.1914, 0.0477, 0.2149], ["Ba", 0.0096, 0.3268, 0.8805], ["O", 0.6005, 0.377, 0.8545], ["Al", 0.5167, 0.0567, 0.6337], ["O", 0.9624, 0.5746, 0.5563], ["Ba", 0.402, 0.2995, 0.8356], ["O", 0.8349, 0.2878, 0.1894], ["O", 0.4226, 0.6267, 0.1703], ["O", 0.4361, 0.1211, 0.7326], ["O", 0.6728, 0.4066, 0.0832], ["O", 0.7217, 0.7881, 0.8136], ["Ba", 0.0005, 0.8214, 0.5631], ["Al", 0.6399, 0.3089, 0.976], ["Ba", 0.4877, 0.0099, 0.9072], ["Al", 0.6357, 0.2678, 0.4861], ["O", 0.1667, 0.3641, 0.5286], ["Al", 0.1224, 0.7462, 0.3069], ["Ba", 0.7398, 0.2559, 0.7433], ["O", 0.1629, 0.0973, 0.4168], ["O", 0.3575, 0.3913, 0.0124], ["O", 0.6503, 0.9165, 0.0112], ["Ba", 0.3911, 0.8499, 0.399], ["Al", 0.6772, 0.7403, 0.4821], ["O", 0.3283, 0.4507, 0.6892], ["Ba", 0.5801, 0.7902, 0.1806], ["O", 0.9508, 0.9637, 0.4252]]}, "structure_after_r2scan": {"lattice_angstrom": [[11.847, -0.363, -0.006], [-0.363, 11.985, 0.344], [-0.006, 0.344, 12.682]], "sites_fractional": [["O", 0.5679, 0.2037, 0.9744], ["Ba", 0.1732, 0.8149, 0.8293], ["O", 0.186, 0.6258, 0.2374], ["O", 0.6755, 0.324, 0.5685], ["Ba", 0.3076, 0.828, 0.0981], ["Ba", 0.8705, 0.8455, 0.2983], ["O", 0.3968, 0.959, 0.6075], ["Ba", 0.5282, 0.1441, 0.1731], ["O", 0.6307, 0.8246, 0.4011], ["O", 0.7485, 0.2176, 0.392], ["Al", 0.8357, 0.1783, 0.2885], ["O", 0.1199, 0.4845, 0.7169], ["Ba", 0.3197, 0.2961, 0.3685], ["O", 0.8845, 0.4231, 0.7218], ["O", 0.0318, 0.9961, 0.0486], ["Al", 0.8233, 0.3668, 0.0742], ["Al", 0.0225, 0.853, 0.0855], ["Al", 0.0315, 0.0944, 0.4472], ["O", 0.2669, 0.428, 0.1966], ["Al", 0.32, 0.5604, 0.2465], ["O", 0.9559, 0.6515, 0.7654], ["O", 0.9024, 0.4662, 0.3684], ["Ba", 0.4717, 0.5624, 0.9836], ["Al", 0.2737, 0.3151, 0.1072], ["O", 0.0808, 0.7552, 0.0068], ["O", 0.5384, 0.3191, 0.3814], ["Ba", 0.8222, 0.044, 0.0296], ["O", 0.7621, 0.7894, 0.5902], ["O", 0.0908, 0.9899, 0.7287], ["Ba", 0.7247, 0.5716, 0.7265], ["Ba", 0.7466, 0.9984, 0.4784], ["O", 0.6225, 0.9551, 0.6757], ["Al", 0.2459, 0.5751, 0.751], ["O", 0.3274, 0.2033, 0.1857], ["O", 0.5837, 0.6362, 0.5699], ["O", 0.8581, 0.9636, 0.6829], ["Ba", 0.0384, 0.3883, 0.24], ["O", 0.7968, 0.2878, 0.9614], ["O", 0.9937, 0.1368, 0.5749], ["Ba", 0.241, 0.1085, 0.6178], ["Ba", 0.4581, 0.7692, 0.6854], ["Al", 0.9122, 0.5935, 0.4276], ["Al", 0.6299, 0.7932, 0.9243], ["O", 0.9303, 0.1521, 0.801], ["O", 0.2037, 0.2637, 0.7605], ["O", 0.4889, 0.7808, 0.8812], ["Ba", 0.4827, 0.4577, 0.5359], ["O", 0.2443, 0.6938, 0.666], ["Al", 0.9682, 0.0644, 0.7024], ["Ba", 0.1516, 0.104, 0.9138], ["O", 0.4533, 0.9431, 0.1998], ["O", 0.7878, 0.0504, 0.2412], ["O", 0.2876, 0.9611, 0.9356], ["Ba", 0.1515, 0.5522, 0.0365], ["O", 0.1305, 0.2731, 0.0794], ["O", 0.6554, 0.6818, 0.0143], ["O", 0.9742, 0.1853, 0.3446], ["Ba", 0.6995, 0.4435, 0.2888], ["Al", 0.9818, 0.5378, 0.6929], ["O", 0.2632, 0.6106, 0.8791], ["O", 0.8778, 0.8184, 0.1052], ["O", 0.7764, 0.6463, 0.4173], ["Al", 0.2135, 0.3787, 0.6727], ["O", 0.0995, 0.8495, 0.2073], ["O", 0.9355, 0.4663, 0.0554], ["Ba", 0.2028, 0.5928, 0.4913], ["O", 0.0122, 0.6946, 0.3732], ["Al", 0.7402, 0.8726, 0.7008], ["Ba", 0.8641, 0.6649, 0.9693], ["O", 0.24, 0.7838, 0.3865], ["Ba", 0.9036, 0.3295, 0.5315], ["O", 0.3629, 0.5244, 0.3755], ["O", 0.563, 0.1087, 0.5042], ["Ba", 0.1389, 0.0788, 0.2153], ["Ba", 0.0026, 0.3327, 0.8754], ["O", 0.6179, 0.4112, 0.8525], ["Al", 0.5172, 0.0467, 0.628], ["O", 0.9684, 0.5718, 0.5565], ["Ba", 0.4161, 0.3039, 0.8335], ["O", 0.8396, 0.2902, 0.1931], ["O", 0.4116, 0.642, 0.1592], ["O", 0.4959, 0.1465, 0.7198], ["O", 0.6792, 0.4057, 0.0819], ["O", 0.7191, 0.7811, 0.8122], ["Ba", 0.9961, 0.8143, 0.5916], ["Al", 0.6508, 0.3294, 0.9666], ["Ba", 0.4888, 0.0093, 0.8919], ["Al", 0.6257, 0.2418, 0.4654], ["O", 0.2179, 0.3586, 0.54], ["Al", 0.1346, 0.7423, 0.2997], ["Ba", 0.72, 0.2323, 0.7531], ["O", 0.1781, 0.1079, 0.4224], ["O", 0.3461, 0.3729, 0.9979], ["O", 0.6508, 0.918, 0.9908], ["Ba", 0.4106, 0.9064, 0.4021], ["Al", 0.6804, 0.7211, 0.4906], ["O", 0.3346, 0.4734, 0.7024], ["Ba", 0.6005, 0.7974, 0.1787], ["O", 0.9658, 0.9607, 0.4375]]}, "run_times": ["r²SCAN and HSE06 on the channel's crystal in our DFT code (8 atoms): 26 s on 16 vCPUs (Intel Xeon).", "melt and quench of the insulator on the channel with PET-MAD, 10 runs (214 atoms): 569 to 1,355 s each on 16 vCPUs (AMD EPYC, Intel Xeon).", "r²SCAN relaxation of the stack in our DFT code, 10 runs (214 atoms): 150 to 335 s each on 16 vCPUs (AMD EPYC, Intel Xeon).", "melt, quench and vibrations of the glass with PET-MAD, on its energy's gradient, 6 runs (99 atoms): 3,302 to 3,413 s each on 4 vCPUs (AMD EPYC).", "r²SCAN relaxation of the glass in our DFT code, 6 runs (99 atoms): 122 to 548 s each on 16 vCPUs (AMD EPYC).", "levels of the glass in our DFT code, once with HSE06 and twice with dielectric-dependent PBE0, 6 runs (99 atoms): 200 to 406 s each on 16 vCPUs (AMD EPYC)."]}